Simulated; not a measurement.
{"material": "amorphous SiO₂/largely crystalline HfO₂ with an oxide layer of 50% Li and 50% P", "family": "dipole layers between amorphous silica and largely crystalline hafnia", "design": {"dopant": "Li", "codopant": "P", "share": 50}, "added_cations_1e14_per_cm2": {"Li": 3.63, "P": 3.63}, "method": "Learned potentials made this structure. NEP89 quenched the two films, and PET-MAD relaxed them, and then, with every mass set to 25 u, melted the middle of the stack at 5000 K, held it at 3200 K for 4.5 ps, cooled it to 1400 K in 9 ps and then to 100 K, and relaxed it. r²SCAN at 500 eV (PAW, Γ point, dipole correction) then relaxed it for up to 12 steps, towards 0.12 eV/Å. Atoms tagged 0 stayed where the potentials put them, and those tagged 2 moved as one body. The undoped stacks' and crystalline oxides' values were calculated beforehand in the DFT code, with the same PAW files. A threshold shift is the vacuum step of a blank, which is the same stack with a layer of HfO₂, less this stack's. In trials with P alone, no chain of bonds joined the silica to the hafnia in 3 of 16 cells. The shift of such a cell is that of two separate faces with the oxide between them, and not of a bonded gate stack.", "check_against_measurements": "This method missed its check: for six elements, differences between mean shifts were 0.32 V off, where 0.25 was allowed and predicting no change gives 0.44. That supports a large change's direction, and not its size. The other quantities are unchecked. No measured shift was compared for Li. No measured shift was compared for P.", "limits": "There is no silicon channel, gate metal or fixed charge, and the layer was put at the interface by hand. The potentials have no explicit long-range electrostatics. PET-MAD's energies favour large dipoles more than r²SCAN's do, so it probably exaggerates differences between layers. The slab's free faces can set its gap. The melt's height is fixed by an assumed volume for each oxide, which the added thickness mostly repeats.", "note": "This is one small glass. Its step scatters from glass to glass by 0.6 to 1.2 V, depending on the layer, so only the mean of many is a prediction. A state's shares are as the DFT code divides it among the atoms, and another division would give other shares.", "zero_of_the_shifts": "The blank only adds HfO₂ to HfO₂, which should shift nothing, yet its vacuum step lies 0.26 ± 0.05 V from that of the stack with no layer, for an unknown cause. So the zero of these shifts is unsure by about that much, and those from the blank were mostly more negative than the measured ones.", "threshold_shift_of_all_cells_V": {"mean": -0.717, "standard_error": 0.1, "cells": 127, "mean_from_the_stack_with_no_layer": -0.445}, "r2SCAN": {"vacuum_step_hafnia_less_silica_eV": -0.019, "slab_gap_eV": 4.097, "highest_filled_state_shares": {"O": 0.95, "Si": 0.0, "Hf": 0.05, "Li": 0.0, "P": 0.0}, "lowest_empty_state_shares": {"O": 0.72, "Si": 0.25, "Hf": 0.0, "Li": 0.03, "P": 0.0}, "threshold_shift_V": -1.886, "largest_force_left_eV_per_angstrom": 0.298, "dopants": {"Li": {"effective_coordination_number": 2.68, "oxygen_bond_angstrom": 1.883, "share_of_its_oxygens_on_Si": 0.5, "share_of_its_oxygens_on_Hf": 0.3}, "P": {"effective_coordination_number": 3.83, "oxygen_bond_angstrom": 1.535, "share_of_its_oxygens_on_Si": 0.31, "share_of_its_oxygens_on_Hf": 0.44}}, "Si_O_Si_bridges": 43, "oxygens_on_one_Si": 10, "O_O_bonds": 0}, "structure_from_the_learned_potentials": {"cell_angstrom": [10.5, 10.5, 29.0], "elements": "O O O O O Si O Si O O O O Si O Si O Si O Si O O O O Si O Si Si Si O Si O O O Si O Si Si O Si Si O O Si O O Si O Si O O O O O O O Si Si O O O O Si O O O O O O Si O O Si O Hf O O O O Hf Hf O O Hf O O Hf O O Hf O Hf O O O O O Hf O Hf O O O O O O O Hf O O O Hf Hf Hf O O Hf O Hf Hf O O O Hf Hf Hf O O O O O O Hf Hf Hf O O Hf O O O O O O Hf O O O Li O O Li O P Li O O O P O P P Li O O", "tags": "00010111010101100110000000010110111000000010110111001100010111111011110112222121121122112121222212112222122121122112121222111122211211121111121211111111111111111111", "positions_angstrom": [[1.98, 3.914, 7.953], [7.871, 2.614, 8.071], [5.545, 5.747, 6.575], [5.464, 7.953, 10.535], [4.013, 0.08, 5.995], [2.52, 2.232, 11.409], [0.775, 8.319, 14.627], [0.936, 9.288, 13.427], [9.98, 6.447, 5.193], [9.252, 4.445, 12.299], [4.756, 4.007, 8.343], [6.396, 1.088, 11.782], [0.583, 4.335, 8.683], [7.074, 9.838, 9.825], [2.593, 8.8, 11.794], [0.914, 9.46, 8.933], [7.845, 2.907, 6.456], [2.908, 3.44, 10.397], [2.08, 10.494, 9.529], [8.814, 4.104, 5.935], [8.344, 1.584, 5.621], [6.611, 7.559, 8.252], [1.002, 4.284, 5.54], [5.262, 9.753, 6.611], [1.362, 9.98, 6.419], [8.335, 0.04, 6.143], [10.143, 5.045, 6.034], [9.589, 4.889, 13.82], [5.351, 8.254, 5.988], [4.944, 4.744, 13.56], [1.803, 2.756, 12.79], [2.798, 0.661, 8.247], [0.952, 8.554, 11.89], [7.592, 0.389, 10.959], [3.909, 1.558, 11.883], [9.176, 7.733, 5.832], [5.084, 4.227, 6.773], [10.095, 8.07, 7.128], [2.203, 3.553, 6.365], [0.196, 9.522, 7.484], [6.27, 3.27, 6.205], [4.989, 9.603, 8.198], [5.362, 2.292, 11.899], [9.394, 0.018, 7.398], [8.528, 1.547, 10.338], [4.308, 4.104, 9.86], [2.123, 1.965, 6.06], [4.679, 6.742, 11.278], [8.698, 4.013, 14.868], [4.199, 5.682, 10.169], [6.756, 10.362, 6.482], [8.835, 9.25, 5.214], [3.411, 7.453, 11.993], [2.533, 9.747, 13.152], [10.26, 2.956, 8.856], [2.582, 0.539, 6.647], [6.294, 7.138, 6.705], [3.018, 9.506, 10.41], [7.734, 7.048, 6.024], [5.394, 5.886, 12.465], [8.37, 4.295, 9.985], [9.377, 5.243, 10.881], [9.044, 6.781, 11.036], [10.406, 0.04, 13.441], [1.616, 1.148, 10.592], [10.331, 5.324, 7.636], [5.479, 3.301, 10.639], [0.402, 5.087, 10.133], [8.735, 2.84, 9.382], [5.488, 3.247, 13.194], [3.7, 4.014, 5.957], [6.015, 8.748, 9.215], [9.327, 6.432, 14.104], [1.871, 7.316, 22.279], [5.369, 0.633, 23.807], [0.121, 0.946, 21.98], [5.368, 3.44, 23.744], [6.918, 8.367, 18.519], [8.872, 2.066, 22.274], [4.512, 6.25, 18.662], [9.638, 7.862, 17.82], [1.869, 0.633, 23.802], [3.585, 2.727, 19.567], [7.285, 0.928, 18.72], [5.372, 8.693, 23.753], [5.372, 7.317, 22.283], [1.742, 2.206, 20.204], [1.542, 10.024, 19.727], [3.622, 9.982, 23.378], [8.366, 4.762, 19.29], [0.123, 9.984, 23.376], [8.273, 6.33, 16.514], [3.62, 0.948, 21.986], [8.871, 5.881, 23.804], [5.366, 5.88, 23.806], [7.125, 8.725, 21.801], [7.143, 9.798, 19.786], [0.121, 6.2, 21.984], [10.179, 4.229, 19.829], [5.033, 7.288, 20.188], [1.869, 5.88, 23.8], [3.62, 6.2, 21.984], [1.867, 3.44, 23.739], [7.12, 6.201, 21.991], [1.21, 0.817, 17.436], [3.614, 3.47, 21.789], [0.118, 4.729, 23.369], [2.034, 7.617, 20.173], [0.12, 8.72, 21.798], [6.197, 5.626, 17.877], [8.024, 6.773, 18.508], [3.617, 4.73, 23.37], [5.37, 2.066, 22.277], [9.044, 7.338, 20.208], [7.294, 3.134, 17.16], [7.122, 9.983, 23.382], [5.481, 2.528, 20.051], [1.87, 2.065, 22.271], [3.495, 9.235, 19.789], [1.874, 8.691, 23.748], [8.87, 3.442, 23.743], [0.116, 3.471, 21.786], [10.11, 7.27, 15.906], [7.158, 4.779, 16.106], [0.236, 8.359, 19.515], [1.454, 8.093, 17.16], [7.119, 3.474, 21.791], [7.121, 0.951, 21.993], [8.872, 8.692, 23.756], [3.454, 8.153, 15.488], [9.459, 10.049, 19.545], [7.119, 4.731, 23.375], [7.294, 2.799, 19.151], [0.255, 1.058, 19.251], [3.297, 0.677, 16.003], [8.876, 0.634, 23.804], [1.606, 4.528, 17.397], [0.815, 5.531, 18.949], [5.244, 10.072, 20.17], [9.107, 2.288, 20.11], [0.479, 5.57, 16.207], [3.63, 8.724, 21.797], [0.23, 3.134, 18.249], [8.872, 7.319, 22.284], [3.078, 6.148, 16.999], [0.774, 4.796, 13.674], [8.613, 8.954, 14.289], [8.609, 7.533, 12.798], [8.407, 10.035, 12.089], [3.275, 4.668, 13.48], [10.361, 7.876, 10.455], [3.445, 4.612, 19.05], [8.825, 10.289, 13.637], [3.548, 9.851, 14.832], [3.518, 0.698, 18.561], [3.815, 8.183, 17.991], [2.029, 3.413, 15.302], [2.713, 1.144, 17.276], [2.887, 2.706, 17.557], [2.874, 7.71, 16.775], [1.974, 3.883, 13.898], [8.428, 2.21, 15.598], [5.554, 5.088, 14.979], [8.236, 1.013, 14.221]]}, "structure_after_r2SCAN": {"cell_angstrom": [10.5, 10.5, 29.0], "elements": "O O O O O Si O Si O O O O Si O Si O Si O Si O O O O Si O Si Si Si O Si O O O Si O Si Si O Si Si O O Si O O Si O Si O O O O O O O Si Si O O O O Si O O O O O O Si O O Si O Hf O O O O Hf Hf O O Hf O O Hf O O Hf O Hf O O O O O Hf O Hf O O O O O O O Hf O O O Hf Hf Hf O O Hf O Hf Hf O O O Hf Hf Hf O O O O O O Hf Hf Hf O O Hf O O O O O O Hf O O O Li O O Li O P Li O O O P O P P Li O O", "tags": "00010111010101100110000000010110111000000010110111001100010111111011110112222121121122112121222212112222122121122112121222111122211211121111121211111111111111111111", "positions_angstrom": [[1.98, 3.914, 7.953], [7.871, 2.614, 8.071], [5.545, 5.747, 6.575], [5.568, 7.957, 10.569], [4.013, 0.08, 5.995], [2.782, 2.086, 11.397], [1.121, 8.394, 14.833], [1.169, 9.234, 13.527], [9.98, 6.447, 5.193], [9.533, 4.315, 12.27], [4.756, 4.007, 8.343], [6.644, 0.974, 11.807], [0.583, 4.335, 8.683], [7.16, 9.816, 9.751], [2.683, 8.681, 11.777], [0.914, 9.46, 8.933], [7.845, 2.907, 6.456], [3.104, 3.377, 10.468], [2.116, 10.432, 9.526], [8.814, 4.104, 5.935], [8.344, 1.584, 5.621], [6.611, 7.559, 8.252], [1.002, 4.284, 5.54], [5.262, 9.753, 6.611], [1.362, 9.98, 6.419], [8.335, 0.04, 6.143], [10.143, 5.045, 6.034], [9.934, 4.626, 13.801], [5.351, 8.254, 5.988], [5.257, 4.658, 13.587], [2.306, 2.496, 12.897], [2.798, 0.661, 8.247], [1.062, 8.429, 12.025], [7.769, 0.331, 10.871], [4.193, 1.347, 11.655], [9.176, 7.733, 5.832], [5.084, 4.227, 6.773], [10.095, 8.07, 7.128], [2.203, 3.553, 6.365], [0.196, 9.522, 7.484], [6.27, 3.27, 6.205], [4.989, 9.603, 8.198], [5.589, 2.168, 11.815], [9.394, 0.018, 7.398], [8.618, 1.536, 10.256], [4.493, 4.032, 9.897], [2.123, 1.965, 6.06], [4.861, 6.696, 11.338], [9.008, 3.793, 14.819], [4.455, 5.599, 10.244], [6.756, 10.362, 6.482], [8.835, 9.25, 5.214], [3.536, 7.357, 11.985], [2.743, 9.666, 13.115], [10.26, 2.956, 8.856], [2.582, 0.539, 6.647], [6.294, 7.138, 6.705], [3.024, 9.366, 10.357], [7.734, 7.048, 6.024], [5.622, 5.878, 12.528], [8.425, 4.308, 10.027], [9.494, 5.215, 10.914], [9.082, 6.712, 11.183], [10.614, -0.031, 13.459], [1.752, 1.083, 10.629], [10.331, 5.324, 7.636], [5.707, 3.162, 10.533], [0.47, 5.084, 10.117], [8.744, 2.87, 9.374], [5.652, 3.154, 13.081], [3.7, 4.014, 5.957], [6.039, 8.748, 9.217], [9.868, 6.193, 14.119], [3.09, 7.032, 22.136], [6.587, 0.349, 23.664], [1.339, 0.662, 21.838], [6.586, 3.156, 23.602], [8.046, 8.275, 18.374], [10.09, 1.782, 22.131], [5.17, 6.097, 18.906], [10.536, 7.485, 17.747], [3.087, 0.349, 23.659], [4.715, 2.462, 19.401], [8.547, 0.71, 18.55], [6.591, 8.409, 23.61], [6.59, 7.033, 22.141], [2.98, 1.82, 20.088], [2.71, 9.676, 19.641], [4.84, 9.698, 23.236], [9.363, 4.45, 19.13], [1.341, 9.7, 23.234], [9.005, 5.965, 16.561], [4.839, 0.663, 21.844], [10.09, 5.597, 23.661], [6.585, 5.595, 23.664], [8.343, 8.441, 21.659], [8.35, 9.62, 19.671], [1.339, 5.915, 21.842], [11.199, 4.105, 19.776], [6.344, 7.102, 20.087], [3.088, 5.596, 23.657], [4.839, 5.916, 21.841], [3.086, 3.156, 23.597], [8.339, 5.917, 21.849], [2.296, 0.642, 17.408], [4.833, 3.186, 21.647], [1.337, 4.445, 23.226], [3.414, 7.218, 19.934], [1.339, 8.436, 21.656], [6.864, 5.481, 17.957], [8.863, 6.525, 18.534], [4.835, 4.446, 23.228], [6.588, 1.782, 22.135], [10.192, 6.938, 20.085], [7.848, 2.937, 17.141], [8.34, 9.699, 23.24], [6.608, 2.282, 19.942], [3.088, 1.781, 22.128], [4.704, 9.12, 19.666], [3.092, 8.407, 23.605], [10.088, 3.158, 23.6], [1.334, 3.187, 21.643], [10.799, 6.88, 15.883], [7.589, 4.629, 16.218], [1.421, 7.914, 19.268], [2.449, 7.959, 17.325], [8.337, 3.19, 21.649], [8.339, 0.667, 21.85], [10.091, 8.408, 23.613], [4.14, 7.932, 15.409], [10.646, 9.66, 19.424], [8.337, 4.447, 23.233], [8.377, 2.551, 19.063], [1.394, 0.725, 19.253], [4.25, 0.505, 15.8], [10.094, 0.35, 23.661], [2.605, 4.322, 17.341], [1.725, 5.476, 18.833], [6.442, 9.948, 20.061], [10.272, 2.031, 20.016], [1.483, 5.414, 16.125], [4.848, 8.44, 21.654], [1.389, 2.995, 18.297], [10.09, 7.035, 22.142], [4.005, 5.985, 17.037], [1.081, 4.36, 13.731], [8.83, 8.74, 13.942], [8.711, 7.136, 13.023], [8.787, 9.987, 11.835], [3.572, 4.605, 13.572], [9.95, 8.257, 11.0], [4.23, 4.332, 19.039], [9.041, 10.134, 13.456], [4.037, 9.607, 14.688], [4.659, 0.485, 18.35], [4.906, 8.028, 17.868], [2.576, 3.127, 15.354], [3.777, 0.966, 17.119], [4.007, 2.521, 17.378], [3.814, 7.538, 16.795], [2.393, 3.642, 13.977], [8.572, 1.985, 15.474], [6.022, 4.89, 14.955], [8.337, 0.781, 14.054]]}, "run_times": ["melt and quench of 2 cells with the learned potential PET-MAD, 64 runs (164 atoms): 2,331 to 5,961 s each on 4 vCPUs (AMD EPYC, Intel Xeon).", "r²SCAN relaxation, 128 runs (164 atoms): 110 to 1,378 s each on 16 vCPUs (AMD EPYC, Intel Xeon).", "HSE06 single point, 4 runs (164 atoms): 411 to 694 s each on 16 vCPUs (AMD EPYC, Intel Xeon)."]}